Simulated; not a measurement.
{"formula": "AgVO3", "space_group": "Cm", "property": "shifts of the vibrations at Γ with pressure", "method": {"name": "harmonic modes at Γ, from force constants by perturbation theory in r²SCAN, in cells with 2% less and more volume, with the shape and atoms relaxed", "program": "The DFT code, with our own scripts for the modes and their slopes", "known_error": "In our tests on 14 insulators without moments, half of 62 measured slopes, all under 10 cm⁻¹ per GPa, were met within 0.4, and nine in ten within 1.1."}, "notes": ["A Grüneisen parameter is −d ln ν/d ln V, and a slope is that times the frequency over the bulk modulus, both at zero pressure and 0 K.", "Under 50 cm⁻¹ neither a Grüneisen parameter nor a slope counts as a value, since a small error in the forces can change them much.", "In our tests, two codes' Grüneisen parameters differed by up to 0.15 for lines above 170 cm⁻¹, and mostly by up to 0.4 for those from 90 to 150, and none under 90 was compared. For a line near 90 cm⁻¹ that pressure softens fast, they were −5.9 and −4.4.", "Polar modes are taken at their transverse frequencies.", "The cell's angles change too, so the axes' changes needn't add up to the volume's.", "The remaining notes are on the crystal's structure and ground state.", "r²SCAN puts Cu's and Ag's filled d levels too high, so such a compound's gap is typically 0.8 to 1.5 eV too narrow, and can close."], "caution": "Some of these results are doubtful; see the notes after them.", "structure": {"cell": {"a": 18.106, "b": 3.553, "c": 8.012, "beta": 104.64}, "sites": [["Ag", "2a", 0, 0, 0], ["Ag", "2a", 0.0988, 0, 0.7311], ["Ag", "2a", 0.2973, 0, 0.9079], ["Ag", "2a", 0.5508, 0, 0.3697], ["V", "2a", 0.2294, 0, 0.4303], ["V", "2a", 0.4205, 0, 0.6383], ["V", "2a", 0.6772, 0, 0.0944], ["V", "2a", 0.8719, 0, 0.3021], ["O", "2a", 0.1428, 0, 0.4645], ["O", "2a", 0.2005, 0, 0.1529], ["O", "2a", 0.2894, 0, 0.6247], ["O", "2a", 0.3601, 0, 0.3651], ["O", "2a", 0.4279, 0, 0.8517], ["O", "2a", 0.5129, 0, 0.6302], ["O", "2a", 0.5852, 0, 0.104], ["O", "2a", 0.6712, 0, 0.8814], ["O", "2a", 0.7389, 0, 0.3607], ["O", "2a", 0.8126, 0, 0.1024], ["O", "2a", 0.8989, 0, 0.575], ["O", "2a", 0.9587, 0, 0.27]], "relaxed_in": "r²SCAN", "starting_structure": "a calculated one from the Materials Project"}, "values": {"highest_mode_slope_cm-1_per_GPa": 0.3, "highest_mode_gruneisen_parameter": 0.03, "least_gruneisen_parameter_of_modes_from_50_cm-1": -0.12, "modes": [{"frequency_cm-1": 50, "symmetry": "A″", "allowed_in": "Raman and infrared", "gruneisen_parameter": null, "slope_cm-1_per_GPa": null, "kinetic_energy_and_motion": "Ag 95%"}, {"frequency_cm-1": 54, "symmetry": "A′", "allowed_in": "Raman and infrared", "gruneisen_parameter": 2.7, "slope_cm-1_per_GPa": 1.9, "kinetic_energy_and_motion": "Ag 79%"}, {"frequency_cm-1": 59, "symmetry": "A′", "allowed_in": "Raman and infrared", "gruneisen_parameter": 3.5, "slope_cm-1_per_GPa": 2.6, "kinetic_energy_and_motion": "Ag 71%, O 18%"}, {"frequency_cm-1": 65, "symmetry": "A′", "allowed_in": "Raman and infrared", "gruneisen_parameter": 3.4, "slope_cm-1_per_GPa": 2.8, "kinetic_energy_and_motion": "Ag 92%"}, {"frequency_cm-1": 66, "symmetry": "A″", "allowed_in": "Raman and infrared", "gruneisen_parameter": 1.8, "slope_cm-1_per_GPa": 1.5, "kinetic_energy_and_motion": "Ag 92%"}, {"frequency_cm-1": 69, "symmetry": "A′", "allowed_in": "Raman and infrared", "gruneisen_parameter": 3.2, "slope_cm-1_per_GPa": 2.9, "kinetic_energy_and_motion": "Ag 83%"}, {"frequency_cm-1": 77, "symmetry": "A″", "allowed_in": "Raman and infrared", "gruneisen_parameter": 1.1, "slope_cm-1_per_GPa": 1.1, "kinetic_energy_and_motion": "Ag 91%"}, {"frequency_cm-1": 79, "symmetry": "A′", "allowed_in": "Raman and infrared", "gruneisen_parameter": 3.8, "slope_cm-1_per_GPa": 3.8, "kinetic_energy_and_motion": "Ag 54%, O 28%, V 18%"}, {"frequency_cm-1": 83, "symmetry": "A′", "allowed_in": "Raman and infrared", "gruneisen_parameter": 4.6, "slope_cm-1_per_GPa": 4.9, "kinetic_energy_and_motion": "Ag 46%, O 32%, V 22%"}, {"frequency_cm-1": 88, "symmetry": "A′", "allowed_in": "Raman and infrared", "gruneisen_parameter": 1.6, "slope_cm-1_per_GPa": 1.9, "kinetic_energy_and_motion": "Ag 81%"}, {"frequency_cm-1": 100, "symmetry": "A″", "allowed_in": "Raman and infrared", "gruneisen_parameter": 3.3, "slope_cm-1_per_GPa": 4.2, "kinetic_energy_and_motion": "V 60%, O 38%"}, {"frequency_cm-1": 107, "symmetry": "A″", "allowed_in": "Raman and infrared", "gruneisen_parameter": 2.3, "slope_cm-1_per_GPa": 3.1, "kinetic_energy_and_motion": "Ag 46%, V 35%, O 18%"}, {"frequency_cm-1": 119, "symmetry": "A′", "allowed_in": "Raman and infrared", "gruneisen_parameter": 2.6, "slope_cm-1_per_GPa": 4.0, "kinetic_energy_and_motion": "Ag 53%, O 30%, V 17%"}, {"frequency_cm-1": 134, "symmetry": "A′", "allowed_in": "Raman and infrared", "gruneisen_parameter": 3.7, "slope_cm-1_per_GPa": 6.4, "kinetic_energy_and_motion": "V 38%, O 34%, Ag 28%"}, {"frequency_cm-1": 143, "symmetry": "A′", "allowed_in": "Raman and infrared", "gruneisen_parameter": 2.4, "slope_cm-1_per_GPa": 4.5, "kinetic_energy_and_motion": "Ag 57%, O 25%, V 18%"}, {"frequency_cm-1": 162, "symmetry": "A′", "allowed_in": "Raman and infrared", "gruneisen_parameter": 3.5, "slope_cm-1_per_GPa": 7.2, "kinetic_energy_and_motion": "O 44%, V 40%, Ag 16%"}, {"frequency_cm-1": 170, "symmetry": "A″", "allowed_in": "Raman and infrared", "gruneisen_parameter": 1.4, "slope_cm-1_per_GPa": 3.1, "kinetic_energy_and_motion": "V 64%, O 35%"}, {"frequency_cm-1": 170, "symmetry": "A′", "allowed_in": "Raman and infrared", "gruneisen_parameter": 3.39, "slope_cm-1_per_GPa": 7.5, "kinetic_energy_and_motion": "V 46%, O 42%"}, {"frequency_cm-1": 182, "symmetry": "A″", "allowed_in": "Raman and infrared", "gruneisen_parameter": 0.4, "slope_cm-1_per_GPa": 0.9, "kinetic_energy_and_motion": "V 79%, O 16%"}, {"frequency_cm-1": 185, "symmetry": "A′", "allowed_in": "Raman and infrared", "gruneisen_parameter": 1.48, "slope_cm-1_per_GPa": 3.5, "kinetic_energy_and_motion": "O 84%"}, {"frequency_cm-1": 208, "symmetry": "A′", "allowed_in": "Raman and infrared", "gruneisen_parameter": 1.72, "slope_cm-1_per_GPa": 4.6, "kinetic_energy_and_motion": "O 75%, V 18%"}, {"frequency_cm-1": 215, "symmetry": "A″", "allowed_in": "Raman and infrared", "gruneisen_parameter": 0.27, "slope_cm-1_per_GPa": 0.8, "kinetic_energy_and_motion": "O 94%"}, {"frequency_cm-1": 229, "symmetry": "A′", "allowed_in": "Raman and infrared", "gruneisen_parameter": 1.63, "slope_cm-1_per_GPa": 4.8, "kinetic_energy_and_motion": "O 74%, V 24%"}, {"frequency_cm-1": 240, "symmetry": "A′", "allowed_in": "Raman and infrared", "gruneisen_parameter": 1.57, "slope_cm-1_per_GPa": 4.9, "kinetic_energy_and_motion": "O 71%, V 27%"}, {"frequency_cm-1": 246, "symmetry": "A″", "allowed_in": "Raman and infrared", "gruneisen_parameter": 0.35, "slope_cm-1_per_GPa": 1.1, "kinetic_energy_and_motion": "O 94%"}, {"frequency_cm-1": 252, "symmetry": "A′", "allowed_in": "Raman and infrared", "gruneisen_parameter": 1.57, "slope_cm-1_per_GPa": 5.1, "kinetic_energy_and_motion": "O 74%, V 24%"}, {"frequency_cm-1": 255, "symmetry": "A″", "allowed_in": "Raman and infrared", "gruneisen_parameter": 0.24, "slope_cm-1_per_GPa": 0.8, "kinetic_energy_and_motion": "O 74%, V 24%"}, {"frequency_cm-1": 264, "symmetry": "A′", "allowed_in": "Raman and infrared", "gruneisen_parameter": 1.77, "slope_cm-1_per_GPa": 6.0, "kinetic_energy_and_motion": "O 59%, V 36%"}, {"frequency_cm-1": 271, "symmetry": "A″", "allowed_in": "Raman and infrared", "gruneisen_parameter": 0.77, "slope_cm-1_per_GPa": 2.7, "kinetic_energy_and_motion": "O 81%, V 18%"}, {"frequency_cm-1": 292, "symmetry": "A″", "allowed_in": "Raman and infrared", "gruneisen_parameter": 0.62, "slope_cm-1_per_GPa": 2.4, "kinetic_energy_and_motion": "O 81%, V 16%"}, {"frequency_cm-1": 297, "symmetry": "A′", "allowed_in": "Raman and infrared", "gruneisen_parameter": 0.2, "slope_cm-1_per_GPa": 0.8, "kinetic_energy_and_motion": "O 85%"}, {"frequency_cm-1": 299, "symmetry": "A″", "allowed_in": "Raman and infrared", "gruneisen_parameter": 0.82, "slope_cm-1_per_GPa": 3.2, "kinetic_energy_and_motion": "O 82%, V 16%"}, {"frequency_cm-1": 304, "symmetry": "A″", "allowed_in": "Raman and infrared", "gruneisen_parameter": 1.39, "slope_cm-1_per_GPa": 5.5, "kinetic_energy_and_motion": "O 85%"}, {"frequency_cm-1": 317, "symmetry": "A″", "allowed_in": "Raman and infrared", "gruneisen_parameter": 1.09, "slope_cm-1_per_GPa": 4.5, "kinetic_energy_and_motion": "O 86%"}, {"frequency_cm-1": 334, "symmetry": "A′", "allowed_in": "Raman and infrared", "gruneisen_parameter": 0.36, "slope_cm-1_per_GPa": 1.5, "kinetic_energy_and_motion": "O 94%"}, {"frequency_cm-1": 351, "symmetry": "A′", "allowed_in": "Raman and infrared", "gruneisen_parameter": 0.63, "slope_cm-1_per_GPa": 2.9, "kinetic_energy_and_motion": "O 88%"}, {"frequency_cm-1": 361, "symmetry": "A′", "allowed_in": "Raman and infrared", "gruneisen_parameter": 0.4, "slope_cm-1_per_GPa": 1.8, "kinetic_energy_and_motion": "O 96%"}, {"frequency_cm-1": 392, "symmetry": "A′", "allowed_in": "Raman and infrared", "gruneisen_parameter": 0.41, "slope_cm-1_per_GPa": 2.1, "kinetic_energy_and_motion": "O 85%"}, {"frequency_cm-1": 397, "symmetry": "A′", "allowed_in": "Raman and infrared", "gruneisen_parameter": 0.47, "slope_cm-1_per_GPa": 2.4, "kinetic_energy_and_motion": "O 74%, V 25%"}, {"frequency_cm-1": 414, "symmetry": "A′", "allowed_in": "Raman and infrared", "gruneisen_parameter": 0.47, "slope_cm-1_per_GPa": 2.5, "kinetic_energy_and_motion": "O 87%"}, {"frequency_cm-1": 443, "symmetry": "A′", "allowed_in": "Raman and infrared", "gruneisen_parameter": 0.16, "slope_cm-1_per_GPa": 0.9, "kinetic_energy_and_motion": "O 89%"}, {"frequency_cm-1": 463, "symmetry": "A′", "allowed_in": "Raman and infrared", "gruneisen_parameter": 0.15, "slope_cm-1_per_GPa": 0.9, "kinetic_energy_and_motion": "O 76%, V 23%"}, {"frequency_cm-1": 474, "symmetry": "A′", "allowed_in": "Raman and infrared", "gruneisen_parameter": 0.22, "slope_cm-1_per_GPa": 1.3, "kinetic_energy_and_motion": "O 76%, V 24%"}, {"frequency_cm-1": 485, "symmetry": "A′", "allowed_in": "Raman and infrared", "gruneisen_parameter": 0.33, "slope_cm-1_per_GPa": 2.1, "kinetic_energy_and_motion": "O 84%, V 16%"}, {"frequency_cm-1": 490, "symmetry": "A″", "allowed_in": "Raman and infrared", "gruneisen_parameter": 0.92, "slope_cm-1_per_GPa": 5.8, "kinetic_energy_and_motion": "O 89%; stretches V–O"}, {"frequency_cm-1": 506, "symmetry": "A′", "allowed_in": "Raman and infrared", "gruneisen_parameter": 0.27, "slope_cm-1_per_GPa": 1.8, "kinetic_energy_and_motion": "O 86%"}, {"frequency_cm-1": 507, "symmetry": "A″", "allowed_in": "Raman and infrared", "gruneisen_parameter": 1.14, "slope_cm-1_per_GPa": 7.5, "kinetic_energy_and_motion": "O 91%; stretches V–O"}, {"frequency_cm-1": 675, "symmetry": "A″", "allowed_in": "Raman and infrared", "gruneisen_parameter": 0.25, "slope_cm-1_per_GPa": 2.2, "kinetic_energy_and_motion": "O 97%; stretches V–O"}, {"frequency_cm-1": 698, "symmetry": "A″", "allowed_in": "Raman and infrared", "gruneisen_parameter": 0.47, "slope_cm-1_per_GPa": 4.2, "kinetic_energy_and_motion": "O 97%; stretches V–O"}, {"frequency_cm-1": 732, "symmetry": "A′", "allowed_in": "Raman and infrared", "gruneisen_parameter": -0.1, "slope_cm-1_per_GPa": -1.0, "kinetic_energy_and_motion": "O 73%, V 27%; stretches V–O"}, {"frequency_cm-1": 768, "symmetry": "A′", "allowed_in": "Raman and infrared", "gruneisen_parameter": -0.12, "slope_cm-1_per_GPa": -1.2, "kinetic_energy_and_motion": "O 77%, V 23%; stretches V–O"}, {"frequency_cm-1": 807, "symmetry": "A′", "allowed_in": "Raman and infrared", "gruneisen_parameter": -0.07, "slope_cm-1_per_GPa": -0.7, "kinetic_energy_and_motion": "O 76%, V 24%; stretches V–O"}, {"frequency_cm-1": 819, "symmetry": "A′", "allowed_in": "Raman and infrared", "gruneisen_parameter": -0.03, "slope_cm-1_per_GPa": -0.3, "kinetic_energy_and_motion": "O 82%, V 18%; stretches V–O"}, {"frequency_cm-1": 843, "symmetry": "A′", "allowed_in": "Raman and infrared", "gruneisen_parameter": 0.04, "slope_cm-1_per_GPa": 0.5, "kinetic_energy_and_motion": "O 74%, V 26%; stretches V–O"}, {"frequency_cm-1": 855, "symmetry": "A′", "allowed_in": "Raman and infrared", "gruneisen_parameter": 0.01, "slope_cm-1_per_GPa": 0.2, "kinetic_energy_and_motion": "O 77%, V 23%; stretches V–O"}, {"frequency_cm-1": 894, "symmetry": "A′", "allowed_in": "Raman and infrared", "gruneisen_parameter": 0.06, "slope_cm-1_per_GPa": 0.7, "kinetic_energy_and_motion": "O 74%, V 26%; stretches V–O"}, {"frequency_cm-1": 904, "symmetry": "A′", "allowed_in": "Raman and infrared", "gruneisen_parameter": 0.03, "slope_cm-1_per_GPa": 0.3, "kinetic_energy_and_motion": "O 80%, V 20%; stretches V–O"}], "bulk_modulus_GPa": 77, "percent_change_of_axes_for_1_percent_of_volume": {"a": 0.69, "b": -0.02, "c": 0.38}}, "ground_state": {"method": "r²SCAN", "program": "dft", "energy_above_hull_meV_per_atom": 0, "magnetic_order": "none"}, "notes_on_the_results": {"notes": ["In its harmonic spectrum, by frozen waves, a mode at Γ or on the zone's boundary is too soft, beside the calculation's noise, to be sure of its frequency or that it's real."]}, "run_times": {"this_property": ["r²SCAN relaxation in a fixed cell, 9 runs (20 atoms, 192 k-points): from 26 s (2 steps) to 69 s (6 steps) on 16 vCPUs (AMD EPYC), summing to 7.2 min.", "r²SCAN DFPT Γ-point phonons with their ground state, 3 runs (20 atoms, 80 k-points): 56 s to 2.4 min each on 16 vCPUs, summing to 4.3 min.", "Together these used 3.0 vCPU-hours."]}}